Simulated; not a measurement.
{"formula": "Nb5Pd4Au", "space_group": "P4/mmm", "property": "electric field gradients and quadrupole couplings", "method": {"name": "r²SCAN", "program": "our DFT code", "known_error": "These runs use's own PAW data, which differ from the ground state's."}, "notes": ["The gradients are for atoms at rest. Vzz is the tensor's principal value of largest size. A coupling is the size of eQVzz/h, for the isotope's tabulated quadrupole moment Q (Stone, IAEA, INDC(NDS)-0833, 2021). A site's number counts its element's sites in the structure's order.", "Spin–orbit coupling is left out, which can move the gradients at and beside Au. In our tests it moved some heavy elements' by next to nothing, and Bi's in Bi₂Se₃ by over half."], "values": {"sites": {"Nb1": {"Vzz_1e21_V_per_m2": -0.82, "asymmetry": 0.0, "isotope": "93Nb", "quadrupole_coupling_size_MHz": 6.33, "highest_NQR_line_MHz": 1.06}, "Nb2": {"Vzz_1e21_V_per_m2": -0.76, "asymmetry": 0.0, "isotope": "93Nb", "quadrupole_coupling_size_MHz": 5.85, "highest_NQR_line_MHz": 0.976}, "Nb3": {"Vzz_1e21_V_per_m2": 0.47, "asymmetry": 0.0, "isotope": "93Nb", "quadrupole_coupling_size_MHz": 3.62, "highest_NQR_line_MHz": 0.604}, "Pd1": {"Vzz_1e21_V_per_m2": -2.58, "asymmetry": 0.0, "isotope": "105Pd", "quadrupole_coupling_size_MHz": 41.1, "highest_NQR_line_MHz": 12.3}, "Pd2": {"Vzz_1e21_V_per_m2": -1.88, "asymmetry": 0.0, "isotope": "105Pd", "quadrupole_coupling_size_MHz": 30.0, "highest_NQR_line_MHz": 8.99}, "Au": {"Vzz_1e21_V_per_m2": -18.8, "asymmetry": 0.0, "Vzz_axis": "along c", "isotope": "197Au", "quadrupole_coupling_size_MHz": 249, "highest_NQR_line_MHz": 125}}}, "structure": {"cell": {"a": 2.805, "c": 20.752}, "sites": [["Nb", "1a", 0, 0, 0], ["Nb", "2g", 0, 0, 0.1978], ["Nb", "2g", 0, 0, 0.395], ["Pd", "2h", 0.5, 0.5, 0.099], ["Pd", "2h", 0.5, 0.5, 0.2969], ["Au", "1d", 0.5, 0.5, 0.5]], "relaxed_in": "r²SCAN", "starting_structure": "a calculated one from the Alexandria database"}, "ground_state": {"method": "r²SCAN", "program": "our DFT code", "energy_above_hull_meV_per_atom": 49, "magnetic_order": "none"}, "notes_on_the_results": {"notes": ["By Löwdin's projections in our DFT code, Au's d orbitals hold 9.54 electrons, and dxy + dx²−y² − (dxz + dyz)/2 − dz² is +0.05, with z along the axis of Vzz. These counts move charge from anions to cations, so they compare only between sites with like neighbours, and to about 0.03 electron. A positive imbalance makes Vzz more positive, but uneven p orbitals, which aren't counted, often outweigh it.", "The gradient at Pd1 and Pd2 is what is left of large parts that cancel. In our repeats of gradients over 0.3 × 10²¹ V/m² that passed our other checks, our DFT code's and VASP's sizes differed by over a quarter at 3 of 36 sites of Pd.", "The gradient at Au is less sure than the known error says. Those of linear gold(I) were 11 to 38% too small, and those of square-planar gold(III) up to 1.9 mm/s off, most of all where the measured one is near zero.", "At Nb1, Nb2, Nb3, Pd1 and Pd2, a coarser mesh of k-points may change the gradient by up to a quarter, or by 0.04 × 10²¹ V/m² where it is small."]}, "run_times": {"this_property": ["Our DFT code, r²SCAN single point with electric field gradients (10 atoms, 2,646 k-points): 89 s on 4 vCPUs (Intel Xeon).", "Our DFT code, r²SCAN single point with electric field gradients on a coarser k-mesh as a check (10 atoms, 1,156 k-points): 51 s on 4 vCPUs (Intel Xeon).", "Our DFT code, r²SCAN single point (10 atoms, 676 k-points): 34 s on 4 vCPUs (AMD EPYC).", "Together these used 12 vCPU-minutes."]}}